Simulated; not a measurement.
{"formula": "AgZnGaTe3", "space_group": "Cm", "property": "point defect", "of": {"defect": "Te vacancy", "site": ["Te", "2a", 0.4971, 0, 0.7254]}, "method": {"name": "HSE06 supercell at one k-point, with the atoms held where r²SCAN+rVV10 left them after a search in PBEsol, and corrected for its size", "program": "VASP 6.6.1, with our DFT code for the band gap and the permittivities, and pydefect 0.10.1 for the correction", "known_error": "Seven anion vacancies' levels were 0.5 eV from measured ones on average."}, "notes": ["Only the nearest neighbours are listed, so longer bonds may be left out.", "The remaining notes are on the crystal's structure and ground state.", "r²SCAN+rVV10 puts Cu's and Ag's filled d levels too high, so such a compound's gap is typically 0.6 to 1.1 eV too narrow, and can close.", "With spin–orbit coupling a gap in r²SCAN+rVV10 is usually too narrow, so it needn't be nearer the real one than the gap without."], "caution": "Some of these results are doubtful; see the notes after them.", "structure": {"cell": {"a": 14.475, "b": 4.325, "c": 6.264, "beta": 115.54}, "sites": [["Ag", "2a", 0, 0, 0], ["Zn", "2a", 0.3327, 0, 0.3272], ["Ga", "2a", 0.6645, 0, 0.6748], ["Te", "2a", 0.1719, 0, 0.4286], ["Te", "2a", 0.4971, 0, 0.7254], ["Te", "2a", 0.8269, 0, 0.0819]], "relaxed_in": "r²SCAN+rVV10", "starting_structure": "a calculated one, made by putting other elements into a structure from the Materials Project or the Crystallography Open Database and relaxing it with the learned potential PET-OMat"}, "values": {"host_band_gap_eV": 0.98, "stable_charges": [0, -2], "further_charges_may_be_stable": true, "transition_levels": [{"charges": "0/-2", "above_valence_band_eV": 0.83, "below_conduction_band_eV": 0.14}]}, "ground_state": {"method": "r²SCAN+rVV10", "program": "our DFT code", "energy_above_hull_meV_per_atom": 17, "magnetic_order": "none"}, "notes_on_the_results": {"notes": ["Charges from +2 to −2 were calculated, in a supercell of 48 atoms whose images lie 10.7 Å apart. There, at one mean-value k-point, away from Γ, VASP relaxed 17 defect structures with PBEsol, and then, with r²SCAN+rVV10, the best at each charge that the defect held. A relaxation stops, often at its first step in the second functional, once it is predicted to gain under 4 meV more in the first or 8 meV in the second, and that gain is counted. One that runs out of steps may have up to 50 meV left. The size correction (after Kumagai and Oba) uses a static permittivity of 10.5 to 11.2 by axis, from our DFT code's perturbation theory with r²SCAN. That functional gives this crystal a direct gap of only 0.53 eV, so the permittivity is a rough one, from a coarse k-mesh that avoids the points of high symmetry. Of three sites it is on the one that is lowest at a charge of +2, by 0.31 and 0.38 eV in PBEsol. Its other charges were started only there, and on another site its levels may differ.", "VASP then ran HSE06 on four of the defect's structures and on the perfect cell, with the atoms held. Those are the states that were stable in r²SCAN or might become so, and the hybrid hasn't tested any other charge. The valence-band top is the perfect cell's highest level, moved by r²SCAN's step from its k-point to the true top, and the gap of 1.0 eV is HSE06's by our DFT code. These values leave out spin–orbit coupling, which narrows the ground state's gap by 0.11 eV.", "As the Fermi level rises through the gap, the defect's charge goes from 0 to −2. (0/−2) lies 0.83 eV above the valence-band top and 0.14 eV below the conduction-band bottom. It takes more than one electron at once, but there the charge −1 lies 0.01 eV higher, so near that a negative U isn't shown. No positive state was found to be stable in the gap (though the crossing (+2/0) lies only 0.01 eV inside the valence band).", "Counting from the valence-band top, the study from r²SCAN+rVV10's energies, in the same gap, has (0/−1) at 0.59 eV; (−1/−2) at 0.75 eV.", "At a charge of 0, one Ag atom nearby moves 1.0 Å towards the site, and then has 1 Ga at 2.70 Å, 1 Ag at 2.86 Å and 3 Te at 2.87 to 3.12 Å, while one other Ag atom moves 1.0 Å towards the site. At a charge of −2, one Ag atom nearby moves 1.6 Å towards the site, and then has 1 Zn at 2.61 Å, 1 Ga at 2.69 Å, 1 Ag at 2.71 Å and 1 Te at 2.80 Å, while one other Ag atom moves 1.6 Å towards the site.", "That near the conduction-band bottom, and at so high a charge, (0/−2) may not lie in the gap at all, given the error of the correction for the cell's size."]}, "run_times": {"this_property": ["Our DFT code, r²SCAN single point, 2 runs (6 atoms): 7 s (48 k-points) and 25 s (192 k-points) on 4 vCPUs (Intel Xeon).", "Our DFT code, r²SCAN single point with band energies, 3 runs (6 atoms, 135 k-points): from 12 s (bands at 4 k-points) to 43 s (bands at 204 k-points) on 4 vCPUs (Intel Xeon 6975P-C), summing to 71 s.", "Our DFT code, HSE06 single point with band energies (6 atoms, 100 k-points, bands at 3 k-points): 87 s on 16 vCPUs (AMD EPYC).", "Our DFT code, HSE06 single point (6 atoms, 100 k-points): 37 s on 16 vCPUs (AMD EPYC 9R45).", "Our DFT code, r²SCAN DFPT permittivity and Born charges with their ground state (6 atoms, 48 k-points): 2.8 min on 4 vCPUs (AMD EPYC 9R45).", "Our DFT code, r²SCAN DFPT Γ-point phonons with their ground state (6 atoms, 48 k-points): 9.1 min on 4 vCPUs (AMD EPYC 9R45).", "pydefect, finite-size charge corrections, 20 runs: 2 to 3 s each on 4 vCPUs, summing to 44 s.", "Its runs, timed or not, include those on the perfect crystal, and the semilocal search for the defect's structures."]}}